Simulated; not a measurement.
{"formula": "Sr2ZnGa2", "space_group": "C2/m", "property": "optical response and colour of a metal", "method": {"name": "r²SCAN", "program": "dft", "known_error": "In our tests on 21 metals, its reflectance near 633 nm missed the measured one by 4 percentage points in the median, but by 19 to 28 in copper, TiN and AuAl₂, and in an earlier test by 38 in VN."}, "notes": ["The spectrum is that of independent particles, without local fields or spin–orbit coupling. The free electrons' damping isn't calculated, but taken as 0.1 eV. The transitions between bands are smeared by 0.1 eV, and their lifetimes, which would smooth peaks and dips, are left out.", "A reflectance is a flat surface's at normal incidence, and the colour is that of its mirror reflection in daylight. They and ε are means over polarisations. The film is free-standing and has that mean ε, and the sunlight is AM1.5G. The sphere is far smaller than the wavelength, and a value for a range is a mean over photon energy. The dip is the lowest clear local minimum from 390 to 750 nm, and its place is only rough.", "The lowest plasmon is taken as the first energy at which ε₁ rises through zero with an ε₂ under 2, or under 5 if that zero is sharp. The strongest peak of energy loss can lie far higher. Over 8 eV ε₁ often grazes zero, so the plasmon can be many eV wide, and another zero could have counted. Its energy hasn't been tested against measurement."], "structure": {"cell": {"a": 10.971, "b": 4.766, "c": 11.344, "beta": 117.68}, "sites": [["Sr", "4i", 0.0884, 0, 0.3868], ["Sr", "4i", 0.3126, 0, 0.8359], ["Zn", "4i", 0.3758, 0, 0.1492], ["Ga", "4i", 0.0813, 0, 0.9435], ["Ga", "4i", 0.391, 0, 0.3904]], "relaxed_in": "r²SCAN", "starting_structure": "a calculated one from the Alexandria database"}, "values": {"unscreened_plasma_energy_of_free_electrons_eV": 2.82, "least_unscreened_plasma_energy_over_polarisations_eV": 2.32, "polarisation_of_plasmon_and_onset": "in the direction in which the crystal conducts best", "lowest_plasmon_eV": 11.54, "interband_onset_eV": null, "reflectance_percent": {"450 nm": 49, "550 nm": 48, "633 nm": 51, "650 nm": 51}, "permittivity_at_633_nm": {"ε1": -1.1, "ε2": 16}, "dip_in_reflectance": {"wavelength_nm": 420, "reflectance_percent": 48}, "interband_ε2": {"0.5 eV": 49, "0.75 eV": 29, "1 eV": 25, "1.25 eV": 24, "1.5 eV": 21, "2 eV": 15, "3 eV": 11, "5 eV": 4.4}, "plasmonic_quality_−ε1/ε2_at_633_nm": 0.07, "colour_CIELAB": {"L*": 76, "a*": 1, "b*": 0, "C*": 1}, "sunlight_absorbed_by_an_opaque_piece_percent": 45, "daylight_through_a_10_nm_film_percent": 30, "width_of_hyperbolic_range_eV": 0.0, "absorption_of_a_small_sphere_in_water_um2_per_um3": {"400 to 700 nm": 19, "700 to 1350 nm": 6.4}, "mean_interband_ε2_from_800_to_2500_nm": 27}, "ground_state": {"method": "r²SCAN", "program": "dft", "energy_above_hull_meV_per_atom": 31, "magnetic_order": "none"}, "notes_on_the_results": {"notes": ["The free electrons' plasma energy is 2.82 eV (3.3 along b, 2.7 at 11° from c and 2.3 at 38° from a). The plasmon is given for light polarised in the direction in which the crystal conducts best. That polarisation's ε₁ first rises through zero at 1.09 eV, but with an ε₂ of 20 that is too damped to count as a plasmon. The lowest zero that is sharp, or has little loss, is the plasmon at 11.54 eV.", "For light polarised in the direction in which the crystal conducts best, the ε₂ of the transitions between bands is already over 1 at 0.3 eV, the lowest energy that is looked at, so no onset is given. A clear window, in which it stays under 1 just above the plasmon, is looked for only where the plasmon lies under 5 eV.", "At 633 nm, by axis, ε is −2.7 + 15i nearly perpendicular to the ab plane, −0.67 + 11i along b and 0.14 + 21i at 8° from a. Depending on the polarisation, the reflectance runs from 45 to 55%, a contrast of 10 points.", "The absorption of a small sphere of it in water has no strong, clear peak between 0.5 and 5 eV, but rises to 110 μm² per μm³ by 5 eV. The sphere's plasmon needs ε₁ near −3.5 and a small ε₂.", "From 0.47 eV to 2.68 eV, ε₁ is negative for one polarisation and positive for another, and that is the widest of several such stretches. But to count as hyperbolic it has to be larger in size than ε₂ in both, and no such range is 0.05 eV wide. Within that stretch it comes nearest at 0.80 eV, where ε is −18 + 39i at 12° from c and 11 + 20i at 15° from a."]}, "run_times": {"this_property": ["r²SCAN single point with independent-particle optics (10 atoms, 240 k-points, 120-point k-mesh for the optics, 152 bands, k·p interpolation between the k-points): 53 s on 16 vCPUs (AMD EPYC)."]}}